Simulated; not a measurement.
{"formula": "TiIrP", "space_group": "Pnma", "property": "orbital make-up of the electronic states", "method": {"name": "r²SCAN, with Löwdin's projections of the states", "program": "our DFT code", "known_error": "In our tests on 61 crystals, our DFT code and VASP agreed within 0.05 eV on a centre and 1 point on a share nine times in ten, but another choice of orbitals often changes a share by 10 to 60% of itself, and typically moves a centre by 0.1 eV, or by 0.3 for an early metal's d and 0.7 for a metal's p."}, "notes": ["Our DFT code projects the states on free atoms' orbitals, made orthogonal by Löwdin's method, and our own script averages over energy, so counts and shares are approximate.", "A shell's centre is the mean energy of the middle 80% of its filled states, over all its element's atoms, and its marks are the means around their 10% and 90% points. Its count includes its share of the bonds, so a formally empty shell has one too.", "Energies are from the Fermi level, and states are counted down to −12 eV, or −17 for Ti 3d and P 3p. A shell may have gaps between its marks, so its centre is a mean and needn't be a level. Weight in a distant band can pull a mark far out, and the centre too.", "Densities of states are of both spins, and are converged to about 5%, except beside narrow peaks and in dips. Those at the Fermi level are averaged over about 0.1 eV, so beside a steep edge they take in its tail.", "The rest of the states lies in shells that aren't named, such as most elements' outer s, or in no orbital, as between the atoms. Most metals' empty p shells aren't projected on, so their neighbours' counts and shares take in part of that weight.", "These states are calculated without spin–orbit coupling, which would split Ir 5d."], "structure": {"cell": {"a": 6.268, "b": 3.716, "c": 7.133}, "sites": [["Ti", "4c", 0.0265, 0.25, 0.1728], ["Ir", "4c", 0.1458, 0.25, 0.566], ["P", "4c", 0.2565, 0.25, 0.8769]], "relaxed_in": "r²SCAN", "starting_structure": "a calculated one, made by putting other elements into a structure from the Materials Project or the Crystallography Open Database and relaxing it with the learned potential PET-OMat"}, "values": {"filled_shells": {"Ti 3d": {"electrons_per_atom": 3.0, "centre_eV": -2.48, "lower_mark_eV": -6.9, "upper_mark_eV": -0.4}, "Ir 5d": {"electrons_per_atom": 7.9, "centre_eV": -4.06, "lower_mark_eV": -7.0, "upper_mark_eV": -1.5}, "P 3p": {"electrons_per_atom": 3.7, "centre_eV": -5.88, "lower_mark_eV": -8.1, "upper_mark_eV": -2.0}}, "states_at_the_fermi_level_per_eV_per_atom": 0.2, "mean_states_per_eV_per_atom_in_ranges_from_the_fermi_level": {"−1.5 to 0 eV": 0.5, "−0.3 to 0 eV": 0.36, "0 to 0.3 eV": 0.18, "0 to 1.5 eV": 0.74}, "shares_at_the_fermi_level_percent": {"Ti 3d": 58, "Ir 5d": 30, "P 3p": 7, "the rest": 5}, "states_at_the_fermi_level_per_eV_per_atom_of_its_element": {"Ti 3d": 0.34, "Ir 5d": 0.18, "P 3p": 0.041}}, "ground_state": {"method": "r²SCAN", "program": "our DFT code", "energy_above_hull_meV_per_atom": 0, "magnetic_order": "none"}, "notes_on_the_results": {"notes": ["Within 1.5 eV of the Fermi level the density of states, per eV and atom and averaged over about 0.1 eV, is highest (1.38) at the upper end of that range. Within 1.5 eV of the Fermi level it is lowest (0.16) at +0.10 eV."]}, "run_times": {"this_property": ["Our DFT code, r²SCAN single point with density of states (12 atoms, 300 k-points, 1,782-point k-mesh for the density of states): 25 s on 16 vCPUs (AMD EPYC)."]}}